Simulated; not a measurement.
{"formula": "C14H14Br2NbO4", "space_group": "C2/c", "property": "magnetic ground state among collinear orders", "method": {"name": "r²SCAN+rVV10", "program": "dft", "known_error": "On insulators without a U in our tests, it told rightly whether a magnet has a net moment or is an antiferromagnet in 124 of 135, missed measured ordered moments by 0.4 μB on average, and gave an order to 9 of 22 that really have none. Its competing phases and elements may have used any of our builds. Put on one zero, their energies agreed within 0.13 meV per atom in nine of ten, but about one magnetic run in fifty ended in another state."}, "notes": ["The moments are spins alone, and a site's is that within a sphere whose radius is about 0.4 of its atom's shortest bond.", "Without a U, the gap in r²SCAN+rVV10 of a compound with moments on an open d shell can be several times too narrow."], "caution": "Some of these results are doubtful; see the notes after them.", "values": {"magnetic_order": "antiferromagnetic", "kind_of_order_is_decided_in_this_method": true, "net_moment_μB_per_formula_unit": 0.0, "site_moments_μB": {"Nb": [0.5, -0.5], "Br": [0.03, -0.03]}, "list_of_orders": [{"order": "spins opposed in all of the Nb–Nb pairs at 7.14 Å, all at 7.22 Å and half at 7.81 Å", "energy_meV_per_magnetic_atom": -1.1}, {"order": "the ground state's order (spins opposed in all of the Nb–Nb pairs at 7.14 Å, none at 7.22 Å and all at 7.81 Å)", "energy_meV_per_magnetic_atom": -1.1}, {"order": "spins opposed in all of the Nb–Nb pairs at 7.14 Å, none at 7.22 Å and none at 7.81 Å", "energy_meV_per_magnetic_atom": -0.8}, {"order": "spins opposed in half of the Nb–Nb pairs at 7.14 Å, all at 7.22 Å and none at 7.81 Å", "energy_meV_per_magnetic_atom": -0.8}, {"order": "parallel spins", "energy_meV_per_magnetic_atom": 0}]}, "structure": {"cell": {"a": 19.421, "b": 7.219, "c": 14.242, "beta": 132.61}, "sites": [["Nb", "4e", 0, 0.0347, 0.25], ["H", "8f", 0.0163, 0.2387, 0.5992], ["H", "8f", 0.0769, 0.3623, 0.8242], ["H", "8f", 0.0984, 0.0904, 0.1432], ["H", "8f", 0.1296, 0.4132, 0.2068], ["H", "8f", 0.2005, 0.1789, 0.389], ["H", "8f", 0.1947, 0.3913, 0.7263], ["H", "8f", 0.2425, 0.382, 0.2595], ["C", "8f", 0.0635, 0.1671, 0.6897], ["C", "8f", 0.0931, 0.2311, 0.8064], ["C", "8f", 0.1071, 0.0062, 0.2133], ["C", "8f", 0.1523, 0.0938, 0.9008], ["C", "8f", 0.1609, 0.0534, 0.3421], ["C", "8f", 0.193, 0.1065, 0.0328], ["C", "8f", 0.1991, 0.4722, 0.2623], ["O", "8f", 0.1673, 0.217, 0.068], ["O", "8f", 0.2384, 0.4836, 0.3917], ["Br", "8f", 0.0624, 0.2978, 0.4181]], "relaxed_in": "r²SCAN+rVV10", "starting_structure": "a measured one from the Crystallography Open Database"}, "ground_state": {"method": "r²SCAN+rVV10", "program": "dft", "energy_above_hull_meV_per_atom": 233}, "notes_on_the_results": {"notes": ["By their coarse meshes of k-points, the list's energies can be several meV off.", "Spins are opposed in all of the Nb–Nb pairs at 7.14 Å and in none at 7.22 Å. The spins form alternating (001) layers, 5.2 Å apart. With its spins parallel, the net moment is 1.00 μB per formula unit, which counts the spin outside the spheres too. The spins lie 7.1 Å or more apart and hardly couple, so they would be paramagnetic at all but the lowest temperatures.", "This is the lowest state found from ten collinear starts. The list's distances and energies, per Nb, are from rougher runs with fewer k-points, on the structure relaxed from parallel spins. With the full k-points, and relaxed only where that promised a gain, this state lies 1.1 meV per Nb below parallel spins. Relaxing this order promised next to no gain, so its structure is the one to which the parallel start relaxed. The list leaves out further states, from −0.6 up."]}}